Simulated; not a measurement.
{"formula": "Pb2ScInS5", "space_group": "Cmc2_1", "property": "orbital make-up of the electronic states", "method": {"name": "r²SCAN, with Löwdin's projections of the states", "program": "our DFT code", "known_error": "In our tests on 61 crystals, our DFT code and VASP agreed within 0.05 eV on a centre and 1 point on a share nine times in ten, but another choice of orbitals often changes a share by 10 to 60% of itself, and typically moves a centre by 0.1 eV, or by 0.3 for an early metal's d and 0.7 for a metal's p."}, "notes": ["Our DFT code projects the states on free atoms' orbitals, made orthogonal by Löwdin's method, and our own script averages over energy, so counts and shares are approximate.", "A shell's centre is the mean energy of the middle 80% of its filled states, over all its element's atoms, and its marks are the means around their 10% and 90% points. Its count includes its share of the bonds, so a formally empty shell has one too.", "Energies are from the valence-band top, and states are counted down to −17 eV. A shell may have gaps between its marks, so its centre is a mean and needn't be a level. Weight in a distant band can pull a mark far out, and the centre too.", "The shares of the highest filled and the lowest empty state are means over any states that are degenerate with them. Those within 0.3 eV can differ, since a flatter band nearby can outweigh that state.", "The rest of the states lies in shells that aren't named, such as most elements' outer s, or in no orbital, as between the atoms. Most metals' empty p shells aren't projected on, so their neighbours' counts and shares take in part of that weight.", "The d shell of Sc is wide enough to take in part of the neighbours' states, so its weight in the filled states can be too high.", "These states are calculated without spin–orbit coupling, which would split In 5p and Pb 6p.", "The remaining notes are on the crystal's structure and ground state.", "Without spin–orbit coupling, the gap in r²SCAN of a compound of Pb, Bi or Po can be far wider than the real one, as it is in PbTe and Bi₂Te₃.", "With spin–orbit coupling a gap in r²SCAN is usually too narrow, so it needn't be nearer the real one than the gap without."], "structure": {"cell": {"a": 3.898, "b": 17.276, "c": 12.961}, "sites": [["Pb", "4a", 0, 0.1236, 0], ["Pb", "4a", 0, 0.133, 0.3532], ["Sc", "4a", 0, 0.2092, 0.6366], ["In", "4a", 0, 0.4497, 0.2248], ["S", "4a", 0, 0.0515, 0.6086], ["S", "4a", 0, 0.2873, 1.0007], ["S", "4a", 0, 0.3074, 0.2705], ["S", "4a", 0, 0.3559, 0.6507], ["S", "4a", 0, 0.4855, 0.8886]], "relaxed_in": "r²SCAN", "starting_structure": "a calculated one from the Alexandria database"}, "values": {"filled_shells": {"Pb 6s": {"electrons_per_atom": 1.9, "centre_eV": -6.88, "lower_mark_eV": -9.1, "upper_mark_eV": -1.5}, "Pb 6p": {"electrons_per_atom": 1.4, "centre_eV": null, "lower_mark_eV": null, "upper_mark_eV": -1.3}, "Sc 3d": {"electrons_per_atom": 1.5, "centre_eV": null, "lower_mark_eV": null, "upper_mark_eV": -1.1}, "In 5s": {"electrons_per_atom": 0.9, "centre_eV": -6.57, "lower_mark_eV": -12.9, "upper_mark_eV": -3.8}, "In 5p": {"electrons_per_atom": 1.6, "centre_eV": null, "lower_mark_eV": null, "upper_mark_eV": -1.8}, "S 3p": {"electrons_per_atom": 4.7, "centre_eV": -2.17, "lower_mark_eV": -4.5, "upper_mark_eV": -0.8}}, "shares_within_0.3_eV_of_the_valence_band_top_percent": {"S 3p": 78, "Pb 6s": 14, "Pb 6p": 3, "Sc 3d": 2, "the rest": 2}, "shares_within_0.3_eV_of_the_conduction_band_bottom_percent": {"Pb 6p": 54, "Sc 3d": 18, "S 3p": 11, "In 5s": 2, "In 5p": 1, "Pb 6s": 1, "the rest": 13}, "shares_of_the_highest_filled_state_percent": {"S 3p": 73, "Pb 6s": 20, "Sc 3d": 2, "Pb 6p": 1, "the rest": 3}, "shares_of_the_lowest_empty_state_percent": {"Pb 6p": 37, "In 5s": 19, "Sc 3d": 17, "S 3p": 11, "the rest": 17}}, "ground_state": {"method": "r²SCAN", "program": "our DFT code", "energy_above_hull_meV_per_atom": 18, "magnetic_order": "none"}, "notes_on_the_results": {"notes": ["Part of Pb 6p lies far down, among the s bands, which pull its lower mark down to −12.2 eV, and can pull its centre too, which comes out at −3.87 eV, so neither is given as a value.", "Part of Sc 3d lies far down, among the s bands, which pull its lower mark down to −9.4 eV, and can pull its centre too, which comes out at −2.69 eV, so neither is given as a value.", "Part of In 5p lies far down, among the s bands, which pull its lower mark down to −12.5 eV, and can pull its centre too, which comes out at −6.08 eV, so neither is given as a value."]}, "run_times": {"this_property": ["Our DFT code, r²SCAN single point with density of states (18 atoms, 147 k-points, 1,125-point k-mesh for the density of states): 2.1 min on 16 vCPUs (Intel Xeon)."]}}